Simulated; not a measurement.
{"material": "amorphous Si₀.₇Hf₀.₃O₂ on Si", "family": "amorphous insulators on silicon, germanium and other cubic channels", "design": {"channel": "Si", "host": "Si", "guest": "Hf", "share": 0.3, "nitrogen": 0}, "what": "one cell of amorphous Si₀.₇Hf₀.₃O₂", "formula": "Hf11O74Si26", "method": "Quenched from the melt with the learned potential PET-MAD, which also gave the vibrations, and relaxed with its cell in r²SCAN (our DFT code). The gap with vibrations is from one snapshot, so its difference from the gap at rest is noisy. A gap is at Γ. It passes over one filled level for every 20 anions, and up to as many empty ones that are spread over fewer than ten atoms. The optical permittivity is from r²SCAN in VASP.", "check_against_measurements": {"summary": "This method failed its check, against internal photoemission from one group on 12 channels and photoemission from seven groups on silicon. Between channels, a change in the insulator's conduction edge over the channel's valence edge was 0.68 eV off (root mean square), where 0.5 was allowed and predicting no change gives 0.70. A change of insulator was 0.69 eV off for electrons, against 0.64, and 0.87 for holes, against 0.92. Without silica, both were about twice as far off as predicting no change. Against internal photoemission, the conduction edges of insulators other than silica lay 0.5 eV too low on silicon, on average, and 0.5 eV too high on germanium. Barriers for holes were 0.7 eV too high on average, and Al₂O₃'s and HfO₂'s on silicon 0.9 to 2.3 eV too high. Nine of the alloy channels weren't compared, SiGe among them. The channel's gap, which the barrier for electrons subtracts, is unchecked, as are the density, the permittivity and the bonds.", "properties": {}}, "caveats": ["By our own rule, a cell is partly crystallised if its cations' strongest Bragg peak is over half a perfect crystal's. Glassy ones have 0.15 to 0.4 of it, and some lie between.", "The hybrid's gaps of these glasses can miss those of real films by about 2 eV either way. Silica's is 9.9 eV against a measured 8.9 (Afanas'ev and Stesmans, 2000)."], "quench_ps": 13.8, "partly_crystallised": false, "density_g_cm3": 3.746, "optical_permittivity_zz": 2.486, "gap_ev": {"r2scan": 5.499, "hse06": 6.59, "dielectric_dependent_pbe0": 8.875, "dielectric_dependent_pbe0_with_vibrations": 8.562}, "cations": {"Hf": {"anions_around": 5.545, "median_bond_angstrom": 2.043}, "Si": {"anions_around": 4.0, "median_bond_angstrom": 1.621}}, "largest_force_left_ev_angstrom": 0.022, "structure_from_learned_potential": {"lattice_angstrom": [[11.904, 0.0, 0.0], [0.0, 11.904, 0.0], [0.0, 0.0, 11.904]], "sites_fractional": [["O", 0.7017, 0.6278, 0.9216], ["O", 0.2287, 0.8433, 0.0086], ["O", 0.9426, 0.8025, 0.0608], ["Si", 0.4022, 0.5424, 0.2824], ["O", 0.7147, 0.1574, 0.1875], ["Si", 0.3296, 0.9285, 0.0382], ["Si", 0.4884, 0.2221, 0.0911], ["O", 0.8259, 0.8654, 0.8648], ["O", 0.631, 0.138, 0.3894], ["O", 0.5247, 0.2134, 0.6113], ["O", 0.7304, 0.389, 0.963], ["O", 0.1735, 0.3132, 0.5038], ["O", 0.0089, 0.963, 0.9205], ["O", 0.6395, 0.5621, 0.6515], ["O", 0.1315, 0.5432, 0.4142], ["Si", 0.9094, 0.6659, 0.6031], ["Hf", 0.8876, 0.0825, 0.6307], ["Si", 0.3552, 0.9608, 0.7889], ["O", 0.8436, 0.5526, 0.5603], ["Si", 0.2631, 0.1597, 0.1534], ["O", 0.0289, 0.622, 0.6457], ["Hf", 0.1771, 0.7353, 0.8969], ["Hf", 0.1, 0.0496, 0.7797], ["Si", 0.3028, 0.5796, 0.7162], ["O", 0.1637, 0.8089, 0.4348], ["O", 0.5431, 0.4564, 0.8601], ["O", 0.222, 0.9318, 0.783], ["O", 0.4208, 0.4297, 0.5253], ["Si", 0.4401, 0.7645, 0.205], ["O", 0.4211, 0.8532, 0.1057], ["O", 0.9262, 0.1066, 0.7905], ["O", 0.1478, 0.3661, 0.9551], ["Hf", 0.4928, 0.5767, 0.5321], ["O", 0.8563, 0.003, 0.464], ["O", 0.3835, 0.0749, 0.7157], ["O", 0.8, 0.8088, 0.2205], ["Si", 0.4614, 0.8588, 0.5937], ["O", 0.1779, 0.5864, 0.9639], ["Hf", 0.2665, 0.4399, 0.4522], ["O", 0.3937, 0.6372, 0.1835], ["O", 0.1331, 0.1073, 0.4528], ["Hf", 0.7124, 0.5279, 0.0505], ["O", 0.7278, 0.1494, 0.6053], ["O", 0.2495, 0.6971, 0.7543], ["O", 0.7376, 0.5286, 0.2198], ["Si", 0.4667, 0.5175, 0.9654], ["Si", 0.289, 0.8601, 0.4038], ["Hf", 0.6861, 0.0122, 0.4823], ["Hf", 0.5862, 0.6444, 0.8008], ["O", 0.6604, 0.9001, 0.3675], ["O", 0.2673, 0.4752, 0.7952], ["O", 0.1498, 0.1614, 0.6686], ["Si", 0.6731, 0.8515, 0.2412], ["O", 0.521, 0.9896, 0.566], ["Si", 0.6422, 0.2228, 0.2834], ["Si", 0.658, 0.472, 0.3129], ["O", 0.5532, 0.5108, 0.0694], ["O", 0.7629, 0.9435, 0.6553], ["O", 0.7073, 0.3637, 0.5881], ["O", 0.1433, 0.2082, 0.1158], ["O", 0.5402, 0.2829, 0.982], ["O", 0.3734, 0.8053, 0.316], ["O", 0.5297, 0.0938, 0.0791], ["O", 0.6517, 0.2757, 0.7818], ["Si", 0.7222, 0.4961, 0.5668], ["Hf", 0.9979, 0.9084, 0.45], ["O", 0.2831, 0.0302, 0.1159], ["O", 0.3122, 0.4426, 0.2896], ["O", 0.4368, 0.5969, 0.6948], ["O", 0.9651, 0.2353, 0.9972], ["O", 0.2762, 0.1812, 0.2885], ["Si", 0.651, 0.2534, 0.647], ["O", 0.0168, 0.9706, 0.6171], ["Hf", 0.1305, 0.6587, 0.5191], ["Si", 0.9088, 0.8808, 0.1717], ["O", 0.387, 0.9723, 0.9204], ["O", 0.2534, 0.5624, 0.5889], ["O", 0.0192, 0.7525, 0.8613], ["O", 0.2665, 0.9804, 0.3507], ["O", 0.5278, 0.7526, 0.5507], ["O", 0.3851, 0.6073, 0.4041], ["O", 0.988, 0.8924, 0.2834], ["Si", 0.1011, 0.2431, 0.9904], ["O", 0.9557, 0.7494, 0.4985], ["O", 0.1455, 0.1499, 0.9022], ["Si", 0.2595, 0.1053, 0.3989], ["O", 0.8911, 0.0029, 0.1142], ["Si", 0.4416, 0.1075, 0.5974], ["O", 0.3517, 0.4539, 0.9937], ["O", 0.7287, 0.0899, 0.978], ["O", 0.5755, 0.7562, 0.2265], ["O", 0.6941, 0.3414, 0.3277], ["O", 0.3555, 0.1286, 0.4946], ["Si", 0.9454, 0.8416, 0.9291], ["Si", 0.6213, 0.3451, 0.8943], ["Si", 0.2315, 0.4675, 0.9288], ["Si", 0.1036, 0.2062, 0.5494], ["O", 0.529, 0.262, 0.2158], ["Hf", 0.8941, 0.0901, 0.9678], ["O", 0.3552, 0.2339, 0.0872], ["O", 0.6578, 0.5259, 0.4457], ["O", 0.343, 0.8696, 0.5277], ["O", 0.9684, 0.2098, 0.5574], ["O", 0.4295, 0.8643, 0.7261], ["O", 0.8318, 0.7338, 0.6876], ["Si", 0.6633, 0.0682, 0.0946], ["O", 0.6393, 0.7958, 0.7688], ["O", 0.4571, 0.6421, 0.913], ["Si", 0.7644, 0.8397, 0.7437], ["O", 0.6574, 0.9432, 0.1435], ["O", 0.528, 0.4916, 0.2872]]}, "structure_after_r2scan": {"lattice_angstrom": [[12.269, -0.406, 0.158], [-0.406, 12.083, -0.078], [0.158, -0.078, 11.61]], "sites_fractional": [["O", 0.6995, 0.6431, 0.9165], ["O", 0.2125, 0.835, 0.0165], ["O", 0.9292, 0.7948, 0.0614], ["Si", 0.4128, 0.5395, 0.2789], ["O", 0.7163, 0.1638, 0.1741], ["Si", 0.3182, 0.9187, 0.0404], ["Si", 0.4985, 0.2091, 0.0866], ["O", 0.8288, 0.8623, 0.8645], ["O", 0.6498, 0.1375, 0.3893], ["O", 0.5413, 0.2106, 0.6053], ["O", 0.7332, 0.4133, 0.952], ["O", 0.175, 0.3155, 0.5018], ["O", 0.0107, 0.9529, 0.9167], ["O", 0.6317, 0.5622, 0.6514], ["O", 0.1274, 0.5567, 0.4228], ["Si", 0.8964, 0.6727, 0.6009], ["Hf", 0.8907, 0.0847, 0.6348], ["Si", 0.3509, 0.9619, 0.7839], ["O", 0.8291, 0.5627, 0.5501], ["Si", 0.2745, 0.1504, 0.1525], ["O", 0.0077, 0.6298, 0.6489], ["Hf", 0.1559, 0.7137, 0.9215], ["Hf", 0.1034, 0.0438, 0.7736], ["Si", 0.3016, 0.5963, 0.7251], ["O", 0.1563, 0.8221, 0.4422], ["O", 0.5415, 0.4544, 0.8574], ["O", 0.2223, 0.9399, 0.762], ["O", 0.3977, 0.4565, 0.535], ["Si", 0.424, 0.7575, 0.199], ["O", 0.4073, 0.8438, 0.0975], ["O", 0.9377, 0.1058, 0.7937], ["O", 0.1599, 0.3524, 0.9542], ["Hf", 0.4969, 0.5899, 0.5346], ["O", 0.8588, 0.0014, 0.4652], ["O", 0.3956, 0.078, 0.7204], ["O", 0.7772, 0.8076, 0.2145], ["Si", 0.4628, 0.8596, 0.5889], ["O", 0.1756, 0.5681, 0.984], ["Hf", 0.252, 0.456, 0.4622], ["O", 0.4007, 0.6251, 0.1718], ["O", 0.1501, 0.1028, 0.4515], ["Hf", 0.7141, 0.5461, 0.0463], ["O", 0.7412, 0.1571, 0.6106], ["O", 0.2482, 0.7015, 0.7857], ["O", 0.7274, 0.5379, 0.2203], ["Si", 0.4707, 0.5142, 0.9675], ["Si", 0.2839, 0.8555, 0.4008], ["Hf", 0.6935, 0.0157, 0.4844], ["Hf", 0.5843, 0.6531, 0.802], ["O", 0.658, 0.9047, 0.3703], ["O", 0.2682, 0.4851, 0.798], ["O", 0.156, 0.1634, 0.6684], ["Si", 0.6594, 0.8579, 0.2394], ["O", 0.5202, 0.9915, 0.559], ["Si", 0.6463, 0.2178, 0.2793], ["Si", 0.6468, 0.4672, 0.3061], ["O", 0.5603, 0.5142, 0.0666], ["O", 0.7632, 0.9501, 0.6606], ["O", 0.709, 0.3689, 0.5843], ["O", 0.1619, 0.201, 0.1212], ["O", 0.5554, 0.292, 0.9931], ["O", 0.331, 0.7841, 0.297], ["O", 0.5428, 0.0903, 0.0524], ["O", 0.6551, 0.2816, 0.7831], ["Si", 0.7112, 0.4993, 0.5621], ["Hf", 0.9938, 0.9107, 0.4501], ["O", 0.2807, 0.0191, 0.123], ["O", 0.3072, 0.4562, 0.3013], ["O", 0.4313, 0.6196, 0.6982], ["O", 0.982, 0.2208, 0.0136], ["O", 0.2934, 0.1769, 0.2886], ["Si", 0.6623, 0.2549, 0.6464], ["O", 0.0124, 0.9731, 0.6197], ["Hf", 0.1205, 0.6714, 0.5297], ["Si", 0.8938, 0.8731, 0.1727], ["O", 0.3713, 0.9667, 0.9201], ["O", 0.2434, 0.5897, 0.5984], ["O", 0.009, 0.7378, 0.8667], ["O", 0.2933, 0.9797, 0.3582], ["O", 0.5386, 0.7629, 0.5553], ["O", 0.4278, 0.623, 0.3897], ["O", 0.9729, 0.8812, 0.2831], ["Si", 0.1138, 0.231, 0.997], ["O", 0.9509, 0.755, 0.4983], ["O", 0.149, 0.1377, 0.9056], ["Si", 0.2765, 0.1032, 0.4019], ["O", 0.8878, 0.9939, 0.1175], ["Si", 0.4521, 0.1076, 0.5971], ["O", 0.3545, 0.4503, 0.996], ["O", 0.7453, 0.0808, 0.9681], ["O", 0.5531, 0.7715, 0.2299], ["O", 0.688, 0.3432, 0.3173], ["O", 0.3659, 0.1336, 0.5004], ["Si", 0.9416, 0.8334, 0.9264], ["Si", 0.6244, 0.3568, 0.8936], ["Si", 0.2374, 0.4621, 0.9352], ["Si", 0.1137, 0.2016, 0.5465], ["O", 0.528, 0.2316, 0.2218], ["Hf", 0.9056, 0.0802, 0.9704], ["O", 0.3697, 0.2148, 0.0764], ["O", 0.644, 0.5201, 0.4424], ["O", 0.3506, 0.8453, 0.5175], ["O", 0.9824, 0.1998, 0.5507], ["O", 0.4236, 0.8688, 0.7223], ["O", 0.8159, 0.7396, 0.6813], ["Si", 0.6685, 0.0687, 0.0818], ["O", 0.635, 0.8066, 0.7759], ["O", 0.4635, 0.6376, 0.9199], ["Si", 0.76, 0.8446, 0.7457], ["O", 0.6531, 0.9506, 0.1434], ["O", 0.5201, 0.4675, 0.2756]]}, "run_times": ["r²SCAN and HSE06 on the channel's crystal in our DFT code (8 atoms): 26 s on 16 vCPUs (Intel Xeon).", "melt, quench and vibrations of the glass with PET-MAD, 6 runs (111 atoms): 2,100 to 2,562 s each on 4 vCPUs (AMD EPYC).", "r²SCAN relaxation of the glass in our DFT code, 6 runs (111 atoms): 136 to 384 s each on 16 vCPUs (AMD EPYC, Intel Xeon).", "levels of the glass in our DFT code, once with HSE06 and twice with dielectric-dependent PBE0, 6 runs (111 atoms): 381 to 595 s each on 16 vCPUs (AMD EPYC, Intel Xeon).", "melt and quench of the insulator on the channel with PET-MAD, 10 runs (224 atoms): 524 to 1,527 s each on 16 vCPUs (AMD EPYC, Intel Xeon).", "r²SCAN relaxation of the stack in our DFT code, 10 runs (224 atoms): 107 to 235 s each on 16 vCPUs (AMD EPYC, Intel Xeon)."]}